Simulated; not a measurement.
{"formula": "ZnIn2Te4", "space_group": "I-4", "property": "relaxed structure and ground state", "method": {"name": "AM05", "program": "VASP 6.6.1", "in_general": "The crystal is relaxed with density functional theory in VASP, a plane-wave PAW code, using AM05, a GGA functional, with spin. DFT starts from a learned potential's guess (PET-MAD or PET-OMat) where that lies near the starting structure, and from the starting structure too where the guess goes far. A few collinear magnetic orders are tried wherever a moment survives, and the relaxation keeps the starting symmetry unless such an order lowers it. All this is at 0 K, for perfectly ordered crystals, without zero-point energy, spin–orbit coupling, a Hubbard U or long-range dispersion forces. VASP gives the energies, forces and stresses, and our own optimiser moves the atoms and the cell, with the stress corrected for the finite cutoff.", "caveats": ["Spin–orbit coupling, which is left out, may narrow this gap. In our tests on 257 tellurides, pooled over methods from PBE and r²SCAN to hybrids and G₀W₀, it took 0.2 eV off the gap in the median, and up to 0.6."]}, "structure": {"cell": {"a": 6.155, "c": 12.424}, "sites": [["Zn", "2a", 0, 0, 0], ["In", "2b", 0, 0, 0.5], ["In", "2c", 0, 0.5, 0.25], ["Te", "8g", 0.213, 0.2647, 0.868]], "relaxed_in": "AM05", "starting_structure": "a calculated one from the Materials Project", "before_relaxation": {"space_group": "I-4", "cell": {"a": 6.209, "c": 12.495}, "sites": [["Zn", "2a", 0, 0, 0], ["In", "2b", 0, 0, 0.5], ["In", "2c", 0, 0.5, 0.25], ["Te", "8g", 0.2169, 0.2617, 0.8691]]}}, "values": {"volume_Å3_per_atom": 33.62, "density_g_per_cm3": 5.68, "formation_energy_eV_per_atom": -0.341, "band_gap_eV": 0.91, "least_direct_gap_eV": 0.91, "magnetic_order": "none"}, "notes_on_the_results": {"notes": ["Relaxed ZnIn₂Te₄: space group I-4, 7 atoms in the primitive cell, 33.62 Å³ per atom, 5.68 g/cm³", "Neighbours: Zn has 4 Te at 2.66 Å [ZnTe₄ tetrahedron, angles 104 to 112°]. In1 has 4 Te at 2.81 Å [InTe₄ tetrahedron]. In2 has 4 Te at 2.82 Å [InTe₄ tetrahedron, angles 106 to 117°]. Te has 1 Zn at 2.66 Å and 2 In at 2.81 and 2.82 Å.", "Formation energy: −0.341 eV per atom, from hcp Zn (space group P6_3/mmc), tetragonal In (space group I4/mmm) and trigonal Te (space group P3_121).", "Magnetism: no moments survive from a start with parallel spins.", "Band gap (AM05): 0.91 eV, direct, at Γ. Spin–orbit coupling, which is left out, may narrow this gap. In our tests on 257 tellurides, pooled over methods from PBE and r²SCAN to hybrids and G₀W₀, it took 0.2 eV off the gap in the median, and up to 0.6."]}, "run_times": {"this_calculation": ["VASP, AM05 single point, 3 runs (7 atoms): from 26 s (3×3×3 k-mesh, spin-polarised, light settings) to 41 s (5×5×5 k-mesh) on 16 vCPUs (Intel Xeon), summing to 1.7 min.", "The learned potential PET-OMat, finite-difference Hessian to precondition DFT's relaxation (7 atoms): 7 s on 4 vCPUs (Intel Xeon).", "VASP, AM05 relaxation (7 atoms, 4×4×4 k-mesh, 3 steps): 96 s on 16 vCPUs (Intel Xeon).", "VASP, AM05 single point with band energies (7 atoms, 5×5×5 k-mesh, bands at 123 k-points): 2.0 min on 16 vCPUs (Intel Xeon).", "Together these used 84 vCPU-minutes."]}}